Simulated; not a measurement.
{"formula": "LiAuSb", "space_group": "F-43m", "property": "Mössbauer parameters", "of": {"nucleus": "197Au"}, "method": {"name": "r²SCAN", "program": "dft", "known_error": "In our tests on ten salts, and no alloy, its splittings missed the measured ones by 0.4 mm/s on average, and by as much where they were small."}, "notes": ["The parameters are for atoms at rest. They are calculated with harder PAW data than usual. Velocities are for the γ ray of 77.3 keV.", "The values leave out spin–orbit coupling."], "caution": "The crystal's structure or ground state is in some doubt; see the notes after the results.", "values": {"sites": {"Au": {"isomer_shift_mm_per_s": null, "quadrupole_splitting_mm_per_s": 0}}}, "structure": {"cell": {"a": 6.374}, "sites": [["Li", "4a", 0, 0, 0], ["Au", "4b", 0.5, 0.5, 0.5], ["Sb", "4c", 0.25, 0.25, 0.25]], "relaxed_in": "r²SCAN", "starting_structure": "a calculated one from the Materials Project"}, "ground_state": {"method": "r²SCAN", "program": "dft", "energy_above_hull_meV_per_atom": 157, "magnetic_order": "none"}, "notes_on_the_results": {"notes": ["At Au the isomer shift comes out as +1.88 mm/s.", "By Löwdin's projections, Au's d orbitals hold 9.70 electrons. These counts move charge from anions to cations, so they compare only between sites with like neighbours, and to about 0.03 electron.", "The isomer shift is against a source in Pt, from the density at the nucleus by a straight line that is fitted to the measured shifts of 12 sites. It misses those by nearly a fifth of their range, so the shift isn't given as a value.", "The remaining notes are on the crystal's structure and ground state.", "The crystal lies 157 meV per atom above another structure of this formula, one from Alexandria in space group F-43m too but with its atoms arranged differently."]}, "run_times": {"this_property": ["r²SCAN single point with electric field gradients, 2 runs (3 atoms, 800 eV cutoff): 19 s (18×18×18 k-mesh) and 39 s (25×25×25 k-mesh) on 4 vCPUs (AMD EPYC).", "r²SCAN single point (3 atoms, 15×15×15 k-mesh): 7 s on 4 vCPUs (AMD EPYC).", "Together these used 4.3 vCPU-minutes."]}}